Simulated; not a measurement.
{"material": "amorphous SiO₂/largely crystalline HfO₂ with an oxide layer of 75% P and 25% La", "family": "dipole layers between amorphous silica and largely crystalline hafnia", "design": {"dopant": "La", "codopant": "P", "share": 75}, "added_cations_1e14_per_cm2": {"La": 1.81, "P": 5.44}, "method": "Learned potentials made this structure. NEP89 quenched the two films, and PET-MAD relaxed them, and then, with every mass set to 25 u, melted the middle of the stack at 5000 K, held it at 3200 K for 4.5 ps, cooled it to 1400 K in 9 ps and then to 100 K, and relaxed it. r²SCAN at 500 eV (PAW, Γ point, dipole correction) then relaxed it for up to 12 steps, towards 0.12 eV/Å. Atoms tagged 0 stayed where the potentials put them, and those tagged 2 moved as one body. The undoped stacks' and crystalline oxides' values were calculated beforehand in the DFT code, with the same PAW files. A threshold shift is the vacuum step of a blank, which is the same stack with a layer of HfO₂, less this stack's. In trials with P alone, no chain of bonds joined the silica to the hafnia in 3 of 16 cells. The shift of such a cell is that of two separate faces with the oxide between them, and not of a bonded gate stack.", "check_against_measurements": "This method missed its check: for six elements, differences between mean shifts were 0.32 V off, where 0.25 was allowed and predicting no change gives 0.44. That supports a large change's direction, and not its size. The other quantities are unchecked. No measured shift was compared for P.", "limits": "There is no silicon channel, gate metal or fixed charge, and the layer was put at the interface by hand. The potentials have no explicit long-range electrostatics. PET-MAD's energies favour large dipoles more than r²SCAN's do, so it probably exaggerates differences between layers. The slab's free faces can set its gap. The melt's height is fixed by an assumed volume for each oxide, which the added thickness mostly repeats.", "note": "This is one small glass. Its step scatters from glass to glass by 0.6 to 1.2 V, depending on the layer, so only the mean of many is a prediction. A state's shares are as the DFT code divides it among the atoms, and another division would give other shares.", "zero_of_the_shifts": "The blank only adds HfO₂ to HfO₂, which should shift nothing, yet its vacuum step lies 0.26 ± 0.05 V from that of the stack with no layer, for an unknown cause. So the zero of these shifts is unsure by about that much, and those from the blank were mostly more negative than the measured ones.", "threshold_shift_of_all_cells_V": {"mean": -0.51, "standard_error": 0.103, "cells": 127, "mean_from_the_stack_with_no_layer": -0.246}, "r2SCAN": {"vacuum_step_hafnia_less_silica_eV": -0.726, "slab_gap_eV": 4.354, "highest_filled_state_shares": {"O": 0.95, "Si": 0.0, "Hf": 0.05, "La": 0.0, "P": 0.0}, "lowest_empty_state_shares": {"O": 0.3, "Si": 0.02, "Hf": 0.18, "La": 0.49, "P": 0.01}, "threshold_shift_V": -0.918, "largest_force_left_eV_per_angstrom": 0.08, "dopants": {"La": {"effective_coordination_number": 4.38, "oxygen_bond_angstrom": 2.374, "share_of_its_oxygens_on_Si": 0.2, "share_of_its_oxygens_on_Hf": 0.3}, "P": {"effective_coordination_number": 3.89, "oxygen_bond_angstrom": 1.539, "share_of_its_oxygens_on_Si": 0.09, "share_of_its_oxygens_on_Hf": 0.55}}, "Si_O_Si_bridges": 46, "oxygens_on_one_Si": 4, "O_O_bonds": 0}, "structure_from_the_learned_potentials": {"cell_angstrom": [10.5, 10.5, 30.0], "elements": "O O O O O O Si Si Si O O O Si O Si Si Si Si O O O O O Si O O O Si O O Si O O O Si O O O Si O O Si O O O O O Si Si O Si O O O O O Si O O Si O Si O Si Si Si O O Si O O O O Hf Hf O Hf Hf O O Hf O O O Hf O O O O O O O Hf O Hf O O O O O Hf Hf O O O Hf Hf Hf O Hf O Hf O O O Hf O Hf O O O O O Hf O O O O O Hf O O Hf O Hf O O O Hf O O Hf Hf O O O O La P P O O O O O O P O P O La O O O P O O O O P", "tags": "11001100000011010001100001110101101101101100000100001011100001010101011112222112122221212122212121222122211211112112121221211112221211111111221211111111111111111111111111", "positions_angstrom": [[10.284, 7.214, 14.137], [10.438, 5.466, 12.397], [2.245, 6.961, 5.848], [9.739, 0.756, 5.061], [1.079, 1.236, 11.039], [7.106, 10.124, 9.949], [4.377, 3.445, 6.629], [8.325, 4.834, 6.409], [2.793, 5.748, 6.776], [3.972, 4.904, 5.997], [1.731, 2.239, 8.699], [9.006, 8.667, 5.389], [5.758, 9.717, 13.645], [3.461, 4.557, 13.033], [6.05, 4.673, 8.637], [8.116, 0.643, 10.668], [5.438, 9.182, 6.465], [8.047, 7.608, 6.186], [8.058, 1.578, 6.832], [8.364, 4.152, 11.618], [3.919, 7.913, 10.332], [2.16, 9.079, 7.598], [0.265, 2.458, 6.638], [9.608, 6.411, 8.42], [4.755, 3.789, 8.189], [7.024, 3.768, 9.531], [3.522, 5.38, 10.54], [10.42, 0.269, 10.502], [3.973, 8.956, 5.79], [5.509, 3.799, 11.592], [6.451, 1.424, 6.71], [7.259, 1.822, 11.355], [0.315, 0.04, 15.981], [10.213, 9.863, 7.268], [9.771, 4.781, 11.08], [0.381, 3.733, 10.508], [1.187, 9.284, 5.191], [5.637, 6.096, 9.273], [3.514, 10.255, 13.732], [9.506, 5.06, 7.522], [9.495, 5.944, 9.97], [3.899, 4.165, 11.555], [5.422, 9.258, 8.108], [1.712, 4.614, 7.248], [3.032, 2.526, 6.515], [6.487, 8.022, 6.059], [5.645, 2.652, 5.997], [4.075, 6.511, 9.541], [9.346, 2.083, 5.972], [3.34, 6.514, 8.088], [2.411, 8.58, 6.062], [6.914, 4.845, 7.256], [7.213, 9.801, 14.175], [8.411, 7.38, 7.795], [0.55, 9.503, 9.731], [9.306, 1.13, 9.632], [1.557, 2.608, 10.292], [0.404, 7.352, 8.191], [8.251, 6.157, 5.472], [1.647, 2.975, 7.27], [6.047, 0.08, 5.906], [4.258, 9.18, 11.263], [5.942, 1.275, 8.242], [7.004, 3.41, 11.097], [10.173, 9.781, 5.647], [5.73, 10.441, 9.147], [8.738, 3.546, 5.488], [4.554, 10.44, 10.269], [0.667, 8.96, 8.212], [5.552, 8.884, 12.239], [3.042, 9.564, 12.329], [9.251, 10.364, 11.629], [3.17, 2.156, 18.561], [2.049, 4.484, 23.407], [9.046, 4.478, 23.413], [0.298, 0.342, 23.115], [0.303, 7.067, 24.508], [7.177, 8.478, 20.837], [3.605, 9.61, 19.122], [7.301, 5.593, 23.128], [2.85, 6.108, 18.52], [7.301, 0.344, 23.122], [5.552, 5.924, 24.939], [0.282, 3.064, 22.924], [3.799, 1.814, 24.508], [7.738, 7.044, 15.333], [2.048, 0.674, 24.925], [8.791, 2.138, 17.631], [5.546, 3.112, 24.892], [4.54, 7.294, 18.987], [2.058, 8.367, 24.871], [3.817, 8.316, 22.919], [0.294, 1.816, 24.507], [8.857, 5.087, 14.285], [3.808, 7.069, 24.507], [4.068, 4.708, 19.341], [9.053, 8.364, 24.885], [5.448, 7.051, 21.335], [2.054, 5.927, 24.931], [2.041, 3.114, 24.874], [5.553, 9.729, 23.403], [0.426, 8.347, 20.761], [9.049, 0.669, 24.933], [3.802, 0.344, 23.113], [5.558, 8.366, 24.883], [7.18, 2.826, 20.874], [4.291, 8.811, 17.376], [5.552, 4.478, 23.416], [1.94, 4.279, 21.198], [3.848, 3.112, 20.722], [0.451, 1.746, 19.273], [5.827, 5.784, 19.885], [5.544, 0.669, 24.931], [2.678, 10.163, 16.835], [0.379, 9.716, 19.244], [7.297, 1.815, 24.515], [5.428, 1.95, 20.53], [9.048, 9.728, 23.406], [6.319, 8.303, 17.341], [9.056, 5.922, 24.937], [3.807, 3.065, 22.926], [5.661, 0.06, 17.353], [3.805, 5.591, 23.123], [2.077, 0.454, 19.583], [2.31, 1.754, 21.011], [5.61, 4.34, 21.353], [9.055, 4.0, 21.331], [9.04, 3.112, 24.891], [7.295, 3.062, 22.93], [2.051, 9.733, 23.399], [9.077, 9.174, 21.258], [0.299, 5.59, 23.122], [3.909, 8.332, 20.786], [2.09, 9.563, 21.252], [9.268, 0.639, 18.811], [7.08, 4.098, 19.218], [1.806, 1.992, 16.461], [8.563, 1.485, 20.411], [0.337, 3.185, 20.781], [7.381, 6.959, 19.661], [0.297, 8.315, 22.922], [7.305, 7.069, 24.514], [8.397, 4.028, 17.783], [7.307, 8.313, 22.925], [2.342, 4.283, 17.376], [5.516, 9.574, 21.281], [6.19, 5.394, 14.223], [9.074, 8.928, 15.04], [6.877, 9.698, 17.687], [1.736, 0.484, 15.979], [3.433, 7.041, 16.772], [2.218, 7.188, 20.209], [2.978, 2.952, 10.972], [9.049, 6.016, 17.682], [4.433, 9.166, 14.657], [10.278, 4.422, 18.98], [10.327, 5.709, 13.946], [2.278, 0.467, 14.494], [2.96, 2.889, 17.218], [4.114, 3.014, 16.26], [3.742, 5.125, 15.052], [8.239, 10.025, 17.031], [0.926, 5.025, 14.679], [7.38, 4.617, 16.198], [7.472, 5.602, 14.99], [7.35, 9.834, 19.177], [4.865, 0.622, 13.403], [10.015, 6.733, 19.973], [0.939, 6.494, 17.954], [10.206, 5.971, 18.663]]}, "structure_after_r2SCAN": {"cell_angstrom": [10.5, 10.5, 30.0], "elements": "O O O O O O Si Si Si O O O Si O Si Si Si Si O O O O O Si O O O Si O O Si O O O Si O O O Si O O Si O O O O O Si Si O Si O O O O O Si O O Si O Si O Si Si Si O O Si O O O O Hf Hf O Hf Hf O O Hf O O O Hf O O O O O O O Hf O Hf O O O O O Hf Hf O O O Hf Hf Hf O Hf O Hf O O O Hf O Hf O O O O O Hf O O O O O Hf O O Hf O Hf O O O Hf O O Hf Hf O O O O La P P O O O O O O P O P O La O O O P O O O O P", "tags": "11001100000011010001100001110101101101101100000100001011100001010101011112222112122221212122212121222122211211112112121221211112221211111111221211111111111111111111111111", "positions_angstrom": [[10.179, 7.689, 13.535], [10.516, 5.535, 12.299], [2.245, 6.961, 5.848], [9.739, 0.756, 5.061], [1.038, 1.252, 11.029], [7.037, 10.143, 10.01], [4.377, 3.445, 6.629], [8.325, 4.834, 6.409], [2.793, 5.748, 6.776], [3.972, 4.904, 5.997], [1.731, 2.239, 8.699], [9.006, 8.667, 5.389], [5.635, 10.082, 13.451], [3.423, 4.595, 13.008], [6.05, 4.673, 8.637], [8.074, 0.654, 10.699], [5.438, 9.182, 6.465], [8.047, 7.608, 6.186], [8.058, 1.578, 6.832], [8.379, 4.178, 11.626], [3.874, 7.904, 10.327], [2.16, 9.079, 7.598], [0.265, 2.458, 6.638], [9.608, 6.411, 8.42], [4.755, 3.789, 8.189], [7.026, 3.781, 9.54], [3.52, 5.35, 10.502], [10.394, 0.271, 10.497], [3.973, 8.956, 5.79], [5.505, 3.825, 11.59], [6.451, 1.424, 6.71], [7.266, 1.86, 11.379], [0.22, 0.587, 15.734], [10.213, 9.863, 7.268], [9.776, 4.804, 11.062], [0.367, 3.743, 10.473], [1.187, 9.284, 5.191], [5.637, 6.103, 9.263], [3.37, 10.548, 13.501], [9.506, 5.06, 7.522], [9.459, 5.955, 9.954], [3.884, 4.162, 11.558], [5.422, 9.258, 8.108], [1.712, 4.614, 7.248], [3.032, 2.526, 6.515], [6.487, 8.022, 6.059], [5.645, 2.652, 5.997], [4.073, 6.503, 9.539], [9.346, 2.083, 5.972], [3.34, 6.514, 8.088], [2.411, 8.58, 6.062], [6.914, 4.845, 7.256], [7.1, 10.338, 13.875], [8.411, 7.38, 7.795], [0.528, 9.507, 9.729], [9.253, 1.094, 9.634], [1.546, 2.619, 10.289], [0.404, 7.352, 8.191], [8.251, 6.157, 5.472], [1.647, 2.975, 7.27], [6.047, 0.08, 5.906], [4.146, 9.225, 11.201], [5.942, 1.275, 8.242], [7.007, 3.446, 11.114], [10.173, 9.781, 5.647], [5.693, 10.451, 9.144], [8.738, 3.546, 5.488], [4.448, 10.46, 10.178], [0.667, 8.96, 8.212], [5.427, 9.022, 12.204], [2.902, 9.639, 12.222], [9.235, 10.386, 11.663], [3.167, 2.603, 18.213], [2.048, 5.01, 23.073], [9.045, 5.004, 23.079], [0.296, 0.869, 22.782], [0.301, 7.594, 24.175], [7.185, 9.012, 20.498], [3.61, 10.119, 18.789], [7.299, 6.119, 22.795], [2.845, 6.587, 18.242], [7.299, 0.87, 22.788], [5.55, 6.45, 24.606], [0.28, 3.59, 22.591], [3.797, 2.341, 24.174], [7.782, 7.642, 14.999], [2.046, 1.201, 24.592], [8.802, 2.652, 17.2], [5.545, 3.638, 24.559], [4.523, 7.786, 18.677], [2.056, 8.894, 24.538], [3.815, 8.843, 22.586], [0.292, 2.342, 24.174], [8.826, 5.59, 14.077], [3.806, 7.596, 24.174], [4.079, 5.195, 19.028], [9.052, 8.891, 24.552], [5.45, 7.573, 21.016], [2.052, 6.454, 24.598], [2.039, 3.64, 24.541], [5.551, 10.255, 23.07], [0.416, 8.854, 20.422], [9.048, 1.196, 24.599], [3.8, 0.87, 22.78], [5.556, 8.892, 24.549], [7.188, 3.341, 20.534], [4.277, 9.293, 17.047], [5.551, 5.005, 23.082], [1.925, 4.804, 20.846], [3.858, 3.612, 20.409], [0.431, 2.23, 18.922], [5.837, 6.313, 19.569], [5.542, 1.195, 24.597], [2.58, 10.645, 16.572], [0.365, 10.2, 18.897], [7.295, 2.342, 24.181], [5.424, 2.467, 20.223], [9.047, 10.255, 23.072], [6.295, 8.716, 17.028], [9.054, 6.448, 24.603], [3.805, 3.591, 22.593], [5.689, 0.488, 16.954], [3.803, 6.118, 22.79], [2.056, 0.942, 19.244], [2.288, 2.277, 20.66], [5.624, 4.864, 21.025], [9.057, 4.488, 20.997], [9.038, 3.639, 24.557], [7.293, 3.588, 22.596], [2.049, 10.259, 23.066], [9.078, 9.694, 20.928], [0.297, 6.116, 22.789], [3.912, 8.854, 20.458], [2.077, 10.081, 20.914], [9.256, 1.14, 18.379], [7.088, 4.603, 18.876], [1.822, 2.487, 16.089], [8.504, 1.985, 19.964], [0.344, 3.681, 20.435], [7.401, 7.469, 19.358], [0.295, 8.841, 22.589], [7.303, 7.595, 24.181], [8.371, 4.529, 17.426], [7.305, 8.84, 22.591], [2.409, 4.751, 17.025], [5.515, 10.102, 20.936], [6.199, 6.016, 13.888], [9.093, 9.518, 14.486], [6.895, 10.11, 17.294], [1.66, 0.968, 15.7], [3.436, 7.495, 16.474], [2.216, 7.702, 19.899], [2.963, 2.939, 10.983], [9.042, 6.51, 17.369], [4.343, 9.618, 14.55], [10.254, 4.89, 18.644], [10.302, 6.188, 13.715], [2.146, 0.83, 14.194], [2.991, 3.342, 16.882], [4.17, 3.433, 15.955], [3.861, 5.594, 14.858], [8.242, 10.417, 16.609], [0.872, 5.728, 14.63], [7.252, 5.259, 15.938], [7.454, 6.202, 14.71], [7.379, 10.3, 18.777], [4.68, 0.896, 13.027], [10.026, 7.208, 19.657], [0.943, 6.939, 17.646], [10.198, 6.444, 18.347]]}, "run_times": ["melt and quench of 2 cells with the learned potential PET-MAD, 64 runs (170 atoms): 2,454 to 5,757 s each on 4 vCPUs (AMD EPYC, Intel Xeon).", "r²SCAN relaxation, 128 runs (170 atoms): 108 to 1,222 s each on 16 vCPUs (AMD EPYC, Intel Xeon).", "HSE06 single point, 4 runs (170 atoms): 408 to 921 s each on 16 vCPUs (AMD EPYC, Intel Xeon)."]}